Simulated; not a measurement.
{"formula": "AsTeSe3", "space_group": "P2_1/m", "property": "lattice thermal conductivity", "of": {"temperature_K": 300}, "method": {"name": "harmonic phonons by finite displacements in r²SCAN+rVV10", "program": "Our DFT code for the forces and phonopy 4.13 for the interpolation, with our own scripts for the force constants and sums", "known_error": "In our tests of r²SCAN, 11 of 136 crystals with a measured structure had an imaginary mode, and in 7 crystals whose lowest mode was at 20i to 73i cm⁻¹, VASP's lay within 9 cm⁻¹ of it."}, "notes": ["The electrons are smeared by 0.15 eV, which weakens any anomaly that comes from the Fermi surface.", "In a metal an imaginary mode can depend on the functional: in our test on a compound without moments, one of about 70i cm⁻¹ in r²SCAN was a real 75 in PBEsol.", "The k-points can move a metal's low modes far: in our tests a denser mesh raised one by half in one metal, and made a large imaginary one real in another.", "Wavevectors q are in the reciprocal axes of the conventional cell.", "The values leave out spin–orbit coupling."], "values": {"conductivity_W_per_m_K": null}, "structure": {"cell": {"a": 7.44, "b": 3.771, "c": 9.359, "beta": 90.07}, "sites": [["As", "2e", 0.0548, 0.25, 0.1927], ["Te", "2e", 0.4418, 0.25, 0.8095], ["Se", "2e", 0.0387, 0.25, 0.648], ["Se", "2e", 0.3959, 0.25, 0.3438], ["Se", "2e", 0.7775, 0.25, 0.0265]], "relaxed_in": "r²SCAN+rVV10", "starting_structure": "a calculated one from the Alexandria database"}, "ground_state": {"method": "r²SCAN+rVV10", "program": "our DFT code", "energy_above_hull_meV_per_atom": 87, "magnetic_order": "none"}, "notes_on_the_results": {"notes": ["No conductivity was calculated, since the Boltzmann equation needs every phonon to be real.", "There are imaginary modes at 2 of the 8 wavevectors that were calculated. The lowest calculated mode is 28i cm⁻¹ at q = (1/2, 0, 0). It has 85% of its kinetic energy on Se and 14% on As. Se moves furthest. So the crystal, as calculated, would distort at 0 K, unless zero-point motion prevents it. Heat can make such a structure stable, which harmonic phonons can't show."]}, "run_times": {"this_property": ["Our DFT code, r²SCAN+rVV10 single point, 114 runs: from 13 s (10 atoms, 256 k-points) to 2.1 min (20 atoms, 256 k-points) on 16 vCPUs, summing to 1.8 h.", "phonopy, phonon spectrum and thermal properties from given force constants (10 atoms): 1 s on 4 vCPUs (AMD EPYC).", "phonopy, phonon density of states from given force constants (10 atoms): 1 s on 4 vCPUs (AMD EPYC).", "Together these used 29 vCPU-hours."]}}